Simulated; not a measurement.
{"material": "In₀.₁₈₇₅Ga₀.₈₁₂₅N/Al₀.₀₆₂₅Ga₀.₉₃₇₅N on ZnO(0001)", "family": "junctions of wurtzite nitrides and oxides", "design": {"substrate": "ZnO", "face": "0001", "first": "In0.1875Ga0.8125N", "second": "Al0.0625Ga0.9375N"}, "junction": "In₀.₁₈₇₅Ga₀.₈₁₂₅N/Al₀.₀₆₂₅Ga₀.₉₃₇₅N on ZnO(0001)", "substrate": "ZnO", "face": "0001", "method": "VASP 6.6.1, with our DFT code for larger cells. Each layer is strained to the substrate's lattice and relaxed in r²SCAN+rVV10. Its band edges are HSE06's, plus the shift that spin–orbit coupling gives the valence edge in r²SCAN. In the first layer, the runs without and with the coupling were repeated with a tighter solver, and the shift is from those. A superlattice of the two, relaxed in r²SCAN, lines them up. An alloy's conduction edge is the centre of its lowest unfolded valley. For the first layer, our DFT code then relaxed the small cell and several random ones of 256 atoms in r²SCAN+rVV10, under the same strain, and calculated their levels in HSE06. The random cells' mean edges take the place of the small cell's. They are lined up with that cell by the mean potential at their atoms. The two programs' energies are matched at the small cell's highest filled and lowest empty levels, and our DFT code's unfolded weights are scaled to match VASP's in the small cell. The superlattice, the spin–orbit shift and the structures that are shown are the small cell's.", "check_against_measurements": {"summary": "Against ten measured wurtzite junctions, all with GaN or ZnO as one side, changes in the barrier for holes were worse than predicting none. That comes from ScAlN on GaN, which missed a second-hand value (Jin et al., 2020, as quoted by Lonergan et al., 2026) by 0.79 eV. Our DFT code gives the same barrier within 0.01, and the cause is unchecked. Scandium was left out of these rules after that was seen. The other nine missed by 0.07 on average, where their measured barriers average only 0.11 and none is over 0.25, so they miss the bar too. Of four barriers for electrons, two came out at about half the measured value, and one at over twice it. Larger barriers are unchecked, and the gaps weren't scored.", "properties": {"barrier for electrons": {"bar": "missed, with only four measured junctions against the six needed, which were 0.18 eV off on barriers that average 0.33", "least_change_taken_as_resolved": "0.35 eV"}, "barrier for holes": {"bar": "missed, with an error in a change of 0.25 eV, or 0.09 without one junction with scandium, where predicting no change has 0.17 and the bar is half of that", "least_change_taken_as_resolved": "0.35 eV"}}, "failed": {"barrier for holes, counting one junction with scandium, which was then left out of the family": "an error in a change of 0.25 eV, against a bar of 0.09 and 0.17 for predicting no change"}}, "limits": "The atoms are at rest and the interfaces abrupt. Each layer is taken as coherent and uniform, whether or not it could be grown so. This method's gaps are mostly too small, by up to about 0.3 eV in cubic III–V compounds, 0.5 in cubic II–VI ones and 0.9 in ZnO, so it can close a narrow gap that is really open. On this polar face the layers' polarisation gives them fields. The barriers are the steps at the interfaces, without those. In the first layer, the small cell lines indium up in a chain, which tends to lift and split its top valence levels. That is why the edges are from larger cells. The splitting and the structures that are shown, the superlattice's too, have the chain, and aren't the random alloy's. The random cells' standard errors are only from the scatter between them, and their edges aren't known to have converged with their size. The alloy of the second layer has only its small cell. An alloy's small cell can split its top valence bands without any strain, which lifts its valence edge. The small cell also mixes the valleys, so the conduction edge can lie 0.3 eV or more above the cell's lowest level, and is then uncertain by about 0.1. The line-up is the mean over two cuts of the alloy's cell, of which the first is shown. The check against measurements was made without the larger cells or the tighter solver, so it doesn't test those steps.", "definition": "A barrier is the step in energy that a carrier meets in passing from the first layer into the second, as the mean of the superlattice's two interfaces. For electrons it is the second layer's conduction edge less the first's, and for holes the first layer's valence edge less the second's.", "barriers_eV": {"HSE06": {"electrons": 0.504, "holes": 0.14}, "HSE06 with spin–orbit coupling": {"electrons": 0.504, "holes": 0.139}}, "alignment_as_calculated": "of type I, with both carriers in the first layer, though its smaller barrier is near enough to zero for the method's error to change the type", "fields_along_0001_in_the_superlattices_layers_MV_per_cm": [-1.8, 2.2], "first_layer": {"material": "In0.1875Ga0.8125N", "cell": "one special quasirandom structure of 32 atoms, and 6 random cells of 256 for its edges", "unstrained_a_by_Vegards_law_A": 3.25, "mean_strain_in_plane_percent": -0.68, "strain_along_growth_axis_percent": 0.55, "mean_tensile_stress_in_plane_GPa": -2.5, "mean_bond_lengths_A": {"Ga–N": 1.956, "In–N": 2.104}, "band_gap_eV": {"HSE06": 2.496, "HSE06 with spin–orbit coupling": 2.498}, "standard_errors_of_the_random_cells_mean_eV": {"valence_edge": 0.006, "conduction_edge": 0.004, "gap": 0.01}, "small_cells_HSE06_valleys_above_its_own_conduction_edge_eV": {"Γ": [0.0], "U": [2.51, 2.48, 2.51], "K": [3.51], "M": [3.6, 3.6, 3.6]}, "small_cells_r2SCAN_splitting_of_top_two_valence_bands_by_strain_and_its_low_symmetry_eV": 0.076, "small_cells_own_highest_level_above_the_valence_edge_eV": 0.084, "structure_before_relaxing": {"cell_A": [[6.456, 0.0, 0.0], [-3.228, 5.591, 0.0], [0.0, 0.0, 10.605]], "symbols": ["In", "N", "Ga", "N", "Ga", "N", "Ga", "N", "Ga", "N", "Ga", "N", "Ga", "N", "Ga", "N", "In", "N", "Ga", "N", "Ga", "N", "Ga", "N", "Ga", "N", "In", "N", "Ga", "N", "Ga", "N"], "positions_A": [[0.0, 1.864, 1.326], [0.0, 1.864, 3.314], [1.614, 0.932, 3.977], [1.614, 0.932, 0.663], [0.0, 1.864, 6.628], [0.0, 1.864, 8.617], [1.614, 0.932, 9.279], [1.614, 0.932, 5.965], [-1.614, 4.659, 1.326], [-1.614, 4.659, 3.314], [0.0, 3.727, 3.977], [0.0, 3.727, 0.663], [-1.614, 4.659, 6.628], [-1.614, 4.659, 8.617], [0.0, 3.727, 9.279], [0.0, 3.727, 5.965], [3.228, 1.864, 1.326], [3.228, 1.864, 3.314], [4.842, 0.932, 3.977], [4.842, 0.932, 0.663], [3.228, 1.864, 6.628], [3.228, 1.864, 8.617], [4.842, 0.932, 9.279], [4.842, 0.932, 5.965], [1.614, 4.659, 1.326], [1.614, 4.659, 3.314], [3.228, 3.727, 3.977], [3.228, 3.727, 0.663], [1.614, 4.659, 6.628], [1.614, 4.659, 8.617], [3.228, 3.727, 9.279], [3.228, 3.727, 5.965]]}, "structure_after_relaxing": {"cell_A": [[6.456, 0.0, 0.0], [-3.228, 5.591, 0.0], [0.0, 0.0, 10.62]], "symbols": ["In", "N", "Ga", "N", "Ga", "N", "Ga", "N", "Ga", "N", "Ga", "N", "Ga", "N", "Ga", "N", "In", "N", "Ga", "N", "Ga", "N", "Ga", "N", "Ga", "N", "In", "N", "Ga", "N", "Ga", "N"], "positions_A": [[0.0, 1.859, 1.363], [-0.0, 1.861, 3.505], [1.626, 0.909, 4.06], [1.599, 0.827, 0.518], [0.0, 1.869, 6.627], [-0.0, 1.875, 8.596], [1.606, 0.919, 9.224], [1.617, 0.915, 6.024], [-1.598, 4.676, 1.266], [-1.516, 4.725, 3.245], [-0.0, 3.762, 4.002], [0.0, 3.82, 0.589], [-1.601, 4.654, 6.682], [-1.606, 4.649, 8.62], [-0.0, 3.734, 9.262], [-0.0, 3.74, 5.979], [3.228, 1.845, 1.311], [3.228, 1.756, 3.435], [4.83, 0.909, 4.06], [4.857, 0.827, 0.518], [3.228, 1.85, 6.681], [3.228, 1.866, 8.64], [4.85, 0.919, 9.224], [4.839, 0.915, 6.024], [1.598, 4.676, 1.266], [1.516, 4.725, 3.245], [3.228, 3.764, 4.021], [3.228, 3.836, 0.613], [1.601, 4.654, 6.682], [1.606, 4.649, 8.62], [3.228, 3.744, 9.26], [3.228, 3.728, 6.144]]}}, "second_layer": {"material": "Al0.0625Ga0.9375N", "cell": "one special quasirandom structure of 32 atoms", "unstrained_a_by_Vegards_law_A": 3.177, "mean_strain_in_plane_percent": 1.61, "strain_along_growth_axis_percent": -0.73, "mean_tensile_stress_in_plane_GPa": 7.0, "mean_bond_lengths_A": {"Al–N": 1.912, "Ga–N": 1.963}, "band_gap_eV": {"HSE06": 3.141, "HSE06 with spin–orbit coupling": 3.141}, "HSE06_valleys_above_conduction_edge_eV": {"Γ": [0.0], "U": [2.23, 2.23, 2.23], "M": [2.93, 2.93, 2.93], "K": [3.29]}, "r2SCAN_splitting_of_top_two_valence_bands_by_strain_and_the_cells_low_symmetry_eV": 0.094, "structure_before_relaxing": {"cell_A": [[6.456, 0.0, 0.0], [-3.228, 5.591, 0.0], [0.0, 0.0, 10.238]], "symbols": ["Al", "N", "Ga", "N", "Ga", "N", "Ga", "N", "Ga", "N", "Ga", "N", "Ga", "N", "Ga", "N", "Ga", "N", "Ga", "N", "Ga", "N", "Ga", "N", "Ga", "N", "Ga", "N", "Ga", "N", "Ga", "N"], "positions_A": [[0.0, 1.864, 1.28], [0.0, 1.864, 3.199], [1.614, 0.932, 3.839], [1.614, 0.932, 0.64], [0.0, 1.864, 6.399], [0.0, 1.864, 8.318], [1.614, 0.932, 8.958], [1.614, 0.932, 5.759], [-1.614, 4.659, 1.28], [-1.614, 4.659, 3.199], [0.0, 3.727, 3.839], [0.0, 3.727, 0.64], [-1.614, 4.659, 6.399], [-1.614, 4.659, 8.318], [0.0, 3.727, 8.958], [0.0, 3.727, 5.759], [3.228, 1.864, 1.28], [3.228, 1.864, 3.199], [4.842, 0.932, 3.839], [4.842, 0.932, 0.64], [3.228, 1.864, 6.399], [3.228, 1.864, 8.318], [4.842, 0.932, 8.958], [4.842, 0.932, 5.759], [1.614, 4.659, 1.28], [1.614, 4.659, 3.199], [3.228, 3.727, 3.839], [3.228, 3.727, 0.64], [1.614, 4.659, 6.399], [1.614, 4.659, 8.318], [3.228, 3.727, 8.958], [3.228, 3.727, 5.759]]}, "structure_after_relaxing": {"cell_A": [[6.456, 0.0, 0.0], [-3.228, 5.591, 0.0], [0.0, 0.0, 10.261]], "symbols": ["Al", "N", "Ga", "N", "Ga", "N", "Ga", "N", "Ga", "N", "Ga", "N", "Ga", "N", "Ga", "N", "Ga", "N", "Ga", "N", "Ga", "N", "Ga", "N", "Ga", "N", "Ga", "N", "Ga", "N", "Ga", "N"], "positions_A": [[0.0, 1.864, 1.266], [0.0, 1.864, 3.167], [1.608, 0.935, 3.824], [1.578, 0.953, 0.674], [0.0, 1.864, 6.4], [0.0, 1.864, 8.352], [1.612, 0.933, 8.974], [1.612, 0.933, 5.781], [-1.613, 4.66, 1.267], [-1.614, 4.659, 3.221], [-0.0, 3.721, 3.824], [0.0, 3.686, 0.674], [-1.612, 4.66, 6.398], [-1.611, 4.661, 8.357], [-0.0, 3.725, 8.974], [-0.0, 3.725, 5.781], [3.228, 1.863, 1.267], [3.228, 1.864, 3.221], [4.848, 0.935, 3.824], [4.878, 0.953, 0.674], [3.228, 1.862, 6.398], [3.228, 1.86, 8.357], [4.844, 0.933, 8.974], [4.844, 0.933, 5.781], [1.613, 4.66, 1.267], [1.614, 4.659, 3.221], [3.228, 3.727, 3.833], [3.228, 3.727, 0.655], [1.612, 4.66, 6.398], [1.611, 4.661, 8.357], [3.228, 3.727, 8.964], [3.228, 3.727, 5.79]]}}, "superlattice_before_relaxing": {"cell_A": [[6.456, 0.0, 0.0], [-3.228, 5.591, 0.0], [0.0, 0.0, 31.322]], "symbols": ["In", "N", "Ga", "N", "Ga", "N", "Ga", "N", "Ga", "N", "Ga", "N", "Ga", "N", "Ga", "N", "In", "N", "Ga", "N", "Ga", "N", "Ga", "N", "Ga", "N", "In", "N", "Ga", "N", "Ga", "N", "In", "N", "Ga", "N", "Ga", "N", "Ga", "N", "In", "N", "Ga", "N", "Ga", "N", "In", "N", "Al", "N", "Ga", "N", "Ga", "N", "Ga", "N", "Ga", "N", "Ga", "N", "Ga", "N", "Ga", "N", "Ga", "N", "Ga", "N", "Ga", "N", "Ga", "N", "Ga", "N", "Ga", "N", "Ga", "N", "Ga", "N", "Al", "N", "Ga", "N", "Ga", "N", "Ga", "N", "Ga", "N", "Ga", "N", "Ga", "N", "Ga", "N"], "positions_A": [[0.0, 1.859, 1.363], [-0.0, 1.861, 3.505], [1.626, 0.909, 4.06], [1.599, 0.827, 0.518], [0.0, 1.869, 6.627], [-0.0, 1.875, 8.596], [1.606, 0.919, 9.224], [1.617, 0.915, 6.024], [-1.598, 4.676, 1.266], [-1.516, 4.725, 3.245], [-0.0, 3.762, 4.002], [0.0, 3.82, 0.589], [-1.601, 4.654, 6.682], [-1.606, 4.649, 8.62], [-0.0, 3.734, 9.262], [-0.0, 3.74, 5.979], [3.228, 1.845, 1.311], [3.228, 1.756, 3.435], [4.83, 0.909, 4.06], [4.857, 0.827, 0.518], [3.228, 1.85, 6.681], [3.228, 1.866, 8.64], [4.85, 0.919, 9.224], [4.839, 0.915, 6.024], [1.598, 4.676, 1.266], [1.516, 4.725, 3.245], [3.228, 3.764, 4.021], [3.228, 3.836, 0.613], [1.601, 4.654, 6.682], [1.606, 4.649, 8.62], [3.228, 3.744, 9.26], [3.228, 3.728, 6.144], [0.0, 1.859, 11.983], [-0.0, 1.861, 14.126], [1.626, 0.909, 14.68], [1.599, 0.827, 11.138], [-1.598, 4.676, 11.886], [-1.516, 4.725, 13.865], [-0.0, 3.762, 14.622], [0.0, 3.82, 11.209], [3.228, 1.845, 11.932], [3.228, 1.756, 14.055], [4.83, 0.909, 14.68], [4.857, 0.827, 11.138], [1.598, 4.676, 11.886], [1.516, 4.725, 13.865], [3.228, 3.764, 14.641], [3.228, 3.836, 11.233], [0.0, 1.864, 17.196], [0.0, 1.864, 19.097], [1.608, 0.935, 19.754], [1.578, 0.953, 16.605], [0.0, 1.864, 22.33], [0.0, 1.864, 24.282], [1.612, 0.933, 24.904], [1.612, 0.933, 21.712], [-1.613, 4.66, 17.198], [-1.614, 4.659, 19.152], [-0.0, 3.721, 19.754], [0.0, 3.686, 16.605], [-1.612, 4.66, 22.329], [-1.611, 4.661, 24.287], [0.0, 3.725, 24.904], [0.0, 3.725, 21.712], [3.228, 1.863, 17.198], [3.228, 1.864, 19.152], [4.848, 0.935, 19.754], [4.878, 0.953, 16.605], [3.228, 1.862, 22.329], [3.228, 1.86, 24.287], [4.844, 0.933, 24.904], [4.844, 0.933, 21.712], [1.613, 4.66, 17.198], [1.614, 4.659, 19.152], [3.228, 3.727, 19.764], [3.228, 3.727, 16.585], [1.612, 4.66, 22.329], [1.611, 4.661, 24.287], [3.228, 3.727, 24.895], [3.228, 3.727, 21.72], [0.0, 1.864, 27.457], [0.0, 1.864, 29.358], [1.608, 0.935, 30.016], [1.578, 0.953, 26.866], [-1.613, 4.66, 27.459], [-1.614, 4.659, 29.413], [-0.0, 3.721, 30.016], [0.0, 3.686, 26.866], [3.228, 1.863, 27.459], [3.228, 1.864, 29.413], [4.848, 0.935, 30.016], [4.878, 0.953, 26.866], [1.613, 4.66, 27.459], [1.614, 4.659, 29.413], [3.228, 3.727, 30.025], [3.228, 3.727, 26.846]]}, "superlattice_after_relaxing": {"cell_A": [[6.456, 0.0, 0.0], [-3.228, 5.591, 0.0], [0.0, 0.0, 31.322]], "symbols": ["In", "N", "Ga", "N", "Ga", "N", "Ga", "N", "Ga", "N", "Ga", "N", "Ga", "N", "Ga", "N", "In", "N", "Ga", "N", "Ga", "N", "Ga", "N", "Ga", "N", "In", "N", "Ga", "N", "Ga", "N", "In", "N", "Ga", "N", "Ga", "N", "Ga", "N", "In", "N", "Ga", "N", "Ga", "N", "In", "N", "Al", "N", "Ga", "N", "Ga", "N", "Ga", "N", "Ga", "N", "Ga", "N", "Ga", "N", "Ga", "N", "Ga", "N", "Ga", "N", "Ga", "N", "Ga", "N", "Ga", "N", "Ga", "N", "Ga", "N", "Ga", "N", "Al", "N", "Ga", "N", "Ga", "N", "Ga", "N", "Ga", "N", "Ga", "N", "Ga", "N", "Ga", "N"], "positions_A": [[-0.0, 1.862, 1.39], [0.0, 1.863, 3.531], [1.626, 0.911, 4.079], [1.599, 0.827, 0.558], [-0.0, 1.871, 6.635], [0.0, 1.877, 8.6], [1.606, 0.92, 9.215], [1.616, 0.917, 6.04], [-1.595, 4.677, 1.3], [-1.514, 4.727, 3.275], [-0.0, 3.763, 4.023], [-0.0, 3.821, 0.623], [-1.601, 4.655, 6.686], [-1.607, 4.65, 8.621], [-0.0, 3.737, 9.253], [-0.0, 3.741, 5.996], [3.228, 1.843, 1.341], [3.228, 1.757, 3.464], [4.83, 0.911, 4.079], [4.857, 0.827, 0.558], [3.228, 1.852, 6.685], [3.228, 1.868, 8.642], [4.85, 0.92, 9.215], [4.84, 0.917, 6.04], [1.595, 4.677, 1.3], [1.514, 4.727, 3.275], [3.228, 3.765, 4.034], [3.228, 3.838, 0.667], [1.601, 4.655, 6.686], [1.607, 4.65, 8.621], [3.228, 3.746, 9.255], [3.228, 3.729, 6.156], [-0.0, 1.862, 11.956], [0.0, 1.865, 14.092], [1.622, 0.912, 14.646], [1.6, 0.827, 11.127], [-1.597, 4.677, 11.869], [-1.512, 4.727, 13.845], [-0.0, 3.76, 14.594], [-0.0, 3.823, 11.198], [3.228, 1.845, 11.911], [3.228, 1.755, 14.034], [4.834, 0.912, 14.646], [4.856, 0.827, 11.127], [1.596, 4.677, 11.869], [1.512, 4.727, 13.845], [3.228, 3.766, 14.598], [3.228, 3.838, 11.227], [0.0, 1.865, 17.178], [0.0, 1.867, 19.083], [1.605, 0.938, 19.764], [1.58, 0.937, 16.606], [0.0, 1.861, 22.336], [0.0, 1.86, 24.276], [1.613, 0.932, 24.899], [1.609, 0.934, 21.711], [-1.599, 4.661, 17.24], [-1.605, 4.66, 19.178], [0.0, 3.715, 19.775], [-0.0, 3.699, 16.575], [-1.614, 4.66, 22.326], [-1.612, 4.661, 24.276], [0.0, 3.723, 24.89], [-0.0, 3.72, 21.719], [3.228, 1.846, 17.222], [3.228, 1.854, 19.166], [4.851, 0.938, 19.764], [4.876, 0.937, 16.606], [3.228, 1.86, 22.325], [3.228, 1.857, 24.275], [4.843, 0.932, 24.899], [4.847, 0.934, 21.711], [1.599, 4.661, 17.24], [1.605, 4.66, 19.178], [3.228, 3.724, 19.765], [3.228, 3.731, 16.718], [1.614, 4.66, 22.326], [1.612, 4.661, 24.276], [3.228, 3.724, 24.879], [3.228, 3.725, 21.715], [0.0, 1.867, 27.44], [0.0, 1.874, 29.333], [1.603, 0.921, 29.967], [1.58, 0.952, 26.853], [-1.614, 4.652, 27.432], [-1.616, 4.648, 29.372], [0.0, 3.734, 29.994], [-0.0, 3.684, 26.839], [3.228, 1.868, 27.453], [3.228, 1.876, 29.405], [4.854, 0.921, 29.967], [4.876, 0.952, 26.853], [1.614, 4.652, 27.432], [1.616, 4.648, 29.372], [3.228, 3.748, 30.025], [3.228, 3.724, 26.82]]}, "run_times": ["r²SCAN+rVV10 relaxation of the 32-atom cell in our DFT code (32 atoms): 17 s on 16 vCPUs (AMD EPYC).", "HSE06 levels of the 32-atom cell in our DFT code (32 atoms): 32 s on 16 vCPUs (Intel Xeon).", "r²SCAN+rVV10 relaxation of a random cell of 256 atoms in our DFT code, 6 runs (256 atoms): 189 to 522 s each on 32 vCPUs (AMD EPYC, Intel Xeon).", "HSE06 levels of a random cell of 256 atoms in our DFT code, 6 runs (256 atoms): 136 to 535 s each on 32 vCPUs (AMD EPYC, Intel Xeon)."]}